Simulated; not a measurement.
{"formula": "C12H12F4O8Zn", "space_group": "P-1", "property": "surface energy and band edges", "of": {"face": "(1 0 1)", "termination": "H (out of HF), with H at 0.30 Å, half a plane of H2C2O2 at 0.91 Å, F (out of HF) at 1.93 Å and H2CF at 2.12 Å beneath it as cut"}, "method": {"name": "r²SCAN+rVV10 on a slab, with HSE06 for the band edges that are marked so", "program": "dft", "known_error": "In our tests on ten faces, ionisation energies were on average 0.4 eV off in HSE06 and 0.8 in r²SCAN, and up to 1.1 and 1.7 too low (MgO), and seven faces' affinities 0.3 and 0.4 eV off on average, and up to 0.9 and 1.2; the surface energy is untested."}, "notes": ["Layers, chains or molecules can stay where the learned potential left them, with forces under the limit, so the outer atoms' moves are unsure.", "The cut isn't flat, but goes round some atoms.", "The cut breaks only hydrogen bonds, 2.2 H···O (1.65 Å) per nm², for the two new faces together.", "The slab is bare and stoichiometric. A learned potential (PET-OMat) chose its cut and starting positions, from which r²SCAN+rVV10 relaxed it, with its middle held. A reconstruction may have been missed.", "The remaining notes are on the crystal's structure and ground state.", "The gap in r²SCAN+rVV10 is typically 20 to 30% too narrow, by our tests."], "structure": {"cell": {"a": 4.99, "b": 8.788, "c": 9.176, "alpha": 116.73, "beta": 97.67, "gamma": 93.47}, "sites": [["Zn", "1a", 0, 0, 0], ["H", "2i", 0.0239, 0.2919, 0.7872], ["H", "2i", 0.1002, 0.0764, 0.6997], ["H", "2i", 0.0939, 0.2974, 0.043], ["H", "2i", 0.3904, 0.7977, 0.1329], ["H", "2i", 0.3979, 0.9267, 0.3489], ["H", "2i", 0.4829, 0.0779, 0.1873], ["C", "2i", 0.0056, 0.1718, 0.7955], ["C", "2i", 0.1961, 0.6723, 0.7674], ["C", "2i", 0.2906, 0.8941, 0.2245], ["C", "2i", 0.3505, 0.583, 0.6289], ["C", "2i", 0.3704, 0.6362, 0.5087], ["C", "2i", 0.4835, 0.4443, 0.6169], ["O", "2i", 0.0459, 0.5819, 0.8042], ["O", "2i", 0.1554, 0.197, 0.9521], ["O", "2i", 0.2333, 0.8362, 0.8364], ["O", "2i", 0.2976, 0.0452, 0.2013], ["F", "2i", 0.2401, 0.7651, 0.5091], ["F", "2i", 0.4839, 0.3909, 0.7318]], "relaxed_in": "r²SCAN+rVV10", "starting_structure": "a measured one from the Crystallography Open Database", "slab": {"atoms": 185, "thickness_A": 19.4, "surface_cell": {"a": 8.79, "b": 11.01, "gamma": 110.3}}}, "values": {"surface_energy_J_per_m2": 0.19, "ionisation_energy_eV": 5.85, "electron_affinity_eV": 2.43, "ionisation_energy_hse06_eV": 6.44, "electron_affinity_hse06_eV": 2.11, "gap_at_face_eV": 3.42, "tensile_surface_stress_averaged_over_directions_N_per_m": 0.2, "outer_atoms_move_out_from_slab_middle_A": {"H": 0.0}}, "ground_state": {"method": "r²SCAN+rVV10", "program": "dft", "energy_above_hull_meV_per_atom": 269, "magnetic_order": "none"}, "notes_on_the_results": {"notes": ["The remaining notes are on the crystal's structure and ground state.", "Its volume ends 6% smaller than in the measured structure from which it began. The calculation leaves out thermal and zero-point expansion."]}, "run_times": {"this_property": ["The learned potential PET-OMat, first guess at the structure, which DFT may not use (37 atoms): 18 s on 4 vCPUs (AMD EPYC).", "The learned potential PET-OMat, screening and relaxations of candidate slabs, 4 runs: from 3.6 min (at most 128 atoms, 1 face) to 10 min (at most 128 atoms, 13 faces) on 16 vCPUs, summing to 24 min.", "r²SCAN+rVV10 relaxation in a fixed cell, 6 runs (cell with vacuum): from 31 s (74 atoms, 8 k-points, 7 steps) to 2.0 min (111 atoms, 4 k-points, 11 steps) on 16 vCPUs (Intel Xeon), summing to 7.5 min.", "r²SCAN+rVV10 single point, 12 runs: from 8 s (37 atoms, 60 k-points) to 55 s (185 atoms, 6 k-points, cell with vacuum) on 16 vCPUs (Intel Xeon), summing to 5.1 min.", "r²SCAN+rVV10 single point with band energies, 5 runs: from 5 s (37 atoms, 20 k-points, bands at 1 k-point) to 4.1 min (185 atoms, 6 k-points, bands at 17 k-points, cell with vacuum) on 16 vCPUs (Intel Xeon), summing to 7.3 min.", "HSE06 single point with band energies (37 atoms, 20 k-points, bands at 3 k-points): 24 s on 16 vCPUs (Intel Xeon).", "HSE06 single point, 3 runs (cell with vacuum): from 64 s (74 atoms, 6 k-points) to 2.0 min (111 atoms, 4 k-points) on 16 vCPUs (Intel Xeon), summing to 4.9 min.", "Together these used 13 vCPU-hours.", "These runs were for 3 cuts of its faces together."]}}